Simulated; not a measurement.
{"formula": "Co4Nb2O9", "space_group": "P-3c1", "property": "relaxed structure and ground state", "method": {"name": "LDA", "program": "dft", "in_general": "The crystal is relaxed with density functional theory in a plane-wave PAW code, using LDA, the local density approximation, with spin. DFT starts from a learned potential's guess (PET-MAD or PET-OMat) where that lies near the starting structure, and from the starting structure too where the guess goes far. A few collinear magnetic orders are tried wherever a moment survives, and the relaxation keeps the starting symmetry unless such an order lowers it. All this is at 0 K, for perfectly ordered crystals, without zero-point energy, spin–orbit coupling, a Hubbard U or long-range dispersion forces.", "caveats": ["The ground state's runs didn't search the filling of the open d or f shell, so a state of lower energy, perhaps with a gap, may have been missed.", "Its PAW files were made for PBE, and in tests two programs' LDA formation energies typically differed by 0.01 eV per atom, and by 0.02 in oxides."]}, "values": {"volume_Å3_per_atom": 9.32, "density_g_per_cm3": 6.72, "formation_energy_eV_per_atom": -1.85, "band_gap_eV": 0.0, "magnetic_order": "antiferromagnetic", "net_spin_moment_μB_per_formula_unit": 0.0, "largest_atomic_spin_moment_μB": 1.45}, "structure": {"cell": {"a": 4.739, "c": 14.374}, "sites": [["Co", "4d", "1/3", "2/3", 0.0058], ["Co", "4d", "1/3", "2/3", 0.3252], ["Nb", "4c", 0, 0, 0.1503], ["O", "6f", 0.3177, 0, 0.25], ["O", "12g", 0.0081, 0.3541, 0.9241]], "relaxed_in": "LDA", "starting_structure": "a measured one from the Crystallography Open Database", "before_relaxation": {"space_group": "P-3c1", "cell": {"a": 5.174, "c": 14.146}, "sites": [["Co", "4d", "1/3", "2/3", 0.0138], ["Co", "4d", "1/3", "2/3", 0.307], ["Nb", "4c", 0, 0, 0.1422], ["O", "6f", 0.2876, 0, 0.25], ["O", "12g", 0.0235, 0.3414, 0.9153]]}}, "measured": ["Measured at 297 K: a = 5.174 Å and c = 14.146 Å (Acta Crystallographica E, 2006; COD 2208889). The relaxed volume is 14.8% smaller. In the measured cell, the relaxed fractional coordinates put every atom within 0.26 Å of its measured place. One Co atom's 6 nearest O in the measured crystal lie at a mean of 2.12 Å, and in the relaxed one the same atoms lie at a mean of 1.89 Å. Either the calculation or the measurement may be at fault, since published coordinates are often much less sure than the cell."], "notes_on_the_results": {"notes": ["Relaxed Co₄Nb₂O₉: space group P-3c1, 30 atoms in the primitive cell, 9.32 Å³ per atom, 6.72 g/cm³", "Neighbours: Co1 has 6 O (3 at 1.87 and 3 at 1.91 Å) [CoO₆ octahedron, angles 86 to 94°]. Co2 has 6 O (3 at 1.95 and 3 at 2.08 Å) [CoO₆ octahedron, angles 78 to 95°]. Nb has 6 O (3 at 1.97 and 3 at 2.08 Å) [NbO₆ octahedron, angles 78 to 95°]. O1 has 2 Co at 1.95 Å and 2 Nb at 2.08 Å. O2 has 3 Co (1 at 1.87, 1 at 1.91 and 1 at 2.08 Å) and 1 Nb at 1.97 Å. The shortest Co–Co distance is 2.60 Å, Co–Nb 2.76 Å and Nb–Nb 2.87 Å.", "Formation energy: −1.850 eV per atom, from ferromagnetic hcp Co (space group P6_3/mmc), bcc Nb (space group Im-3m) and O₂ molecules.", "Magnetism: antiferromagnetic, with no net moment. Spins are opposed in 1/3 of the Co2–Co2 pairs at 3.49 Å and in 2/3 at 4.74 Å. The spins form alternating (102) layers, 3.6 Å apart. The moments within atomic spheres, whose radii are about 0.4 of each atom's shortest bond and so grow with it, are Co1 ±0.07; Co2 ±1.45; O1 ±0.05 and 0.00; O2 ±0.03 μB.", "This is the lowest state found from 28 collinear starts. On the structure relaxed from parallel spins, rougher runs with fewer k-points give the states these energies in meV per magnetic atom, by the share of Co2–Co2 pairs that are opposed: this order (1/3 at 3.49 Å and 2/3 at 5.72 Å), −17.0; 1/3 at 3.49 Å and 1/3 at 5.72 Å, −15.0; all at 3.49 Å and all at 5.72 Å, −10.7; 2/3 at 3.49 Å and 2/3 at 5.72 Å, −10.6; parallel, 0. With each relaxed and with the full k-points, this state lies 20 meV per magnetic atom below parallel spins. The list leaves out further states, from −10.2 up. The atoms that count as magnetic here are half of the Co.", "This order strains the crystal by up to 0.4% and shifts atoms by up to 0.01 Å, which is averaged out in the structure above. Before that averaging, Co2 has 6 O at 1.94 to 2.10 Å.", "Band gap (LDA): none, as the valence and conduction bands overlap, by at least 0.08 eV. The density of states at the Fermi level, averaged over about 0.1 eV, is 0.25 per eV per atom."]}, "run_times": {"this_calculation": ["The learned potential PET-OMat, first guess at the structure, which DFT may not use (30 atoms): 7 s on 4 vCPUs (Intel Xeon).", "LDA single point, 23 runs (30 atoms): from 8 s (72 k-points, light settings) to 80 s (54 k-points, spin-polarised, light settings) on 4 vCPUs, summing to 11 min.", "LDA single point, 11 runs (spin-polarised): from 5 s (30 atoms, 72 k-points, light settings) to 64 s (30 atoms, 432 k-points) on 16 vCPUs, summing to 4.8 min.", "LDA relaxation, 4 runs (spin-polarised): from 24 s (30 atoms, 192 k-points, 2 steps) to 2.8 min (60 atoms, 72 k-points, 9 steps) on 16 vCPUs (AMD EPYC), summing to 4.2 min.", "LDA single point with band energies, 3 runs (60 atoms, 216 k-points, spin-polarised): from 73 s (bands at 30 k-points) to 7.2 min (bands at 129 k-points) on 16 vCPUs, summing to 10 min.", "Together these used 5.9 vCPU-hours."]}}